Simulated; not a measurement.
{"formula": "RbAg(SeO4)2", "space_group": "C2/m", "property": "relaxed structure and formation energy", "method": {"name": "r²SCAN", "program": "dft", "known_error": "On oxides and halides in our tests, it missed measured formation enthalpies by 0.07 eV per atom and volumes by 1% on average. Its competing phases and elements may have used any of our builds. Put on one zero, their energies agreed within 0.13 meV per atom in nine of ten, but about one magnetic run in fifty ended in another state."}, "notes": ["A learned potential took the relaxation's first steps, and DFT finished it. No distortion of lower symmetry was looked for, except any that an order of spins or orbitals brings, so the crystal may be unstable against one.", "The hull is built from a list of measured and predicted phases of these elements, in the same method. Most of those were relaxed by a learned potential and then loosely by DFT, which in a few left the potential's cell as it was.", "In our tests the cohesive energies of 22 transition metals missed by 0.4 eV per atom on average, and a compound carries its elements' errors in proportion.", "A label such as O1 counts that element's sites, in the structure's order.", "The formation energy is relative to bcc Rb, fcc Ag, trigonal Se and O₂ molecules.", "Our list of phases has no other structure of this formula, so none was compared.", "In our tests on oxides and fluorides of Cu or Ag that is beyond divalent, the gap in r²SCAN was typically 45 to 65% narrower than HSE06's, which may itself be too wide."], "values": {"formation_energy_eV_per_atom": -0.768, "energy_above_hull_meV_per_atom": 36, "cohesive_energy_eV_per_atom": 3.38, "band_gap_eV": 1.08, "gap_is_direct": false, "least_direct_gap_eV": 1.11, "density_g_per_cm3": 4.22, "volume_Å3_per_atom": 15.72, "magnetic_order": "none", "dimensions_of_bonding": 3, "is_polar": false, "nearest_neighbours_Å": {"Se–O": 1.61, "Ag–O": 2.01, "Rb–O": 2.9}, "neighbours": {"Rb": "10 O (2 at 2.90, 4 at 3.04 and 4 at 3.24 Å)", "Ag": "4 O at 2.01 Å [AgO₄ square, angles 84 to 96°]", "Se": "4 O (2 at 1.61 and 2 at 1.71 Å) [SeO₄ tetrahedron, angles 101 to 117°]", "O1": "1 Se at 1.61 Å and 1 Rb at 2.90 Å", "O2": "1 Se at 1.61 Å and 2 Rb at 3.04 Å", "O3": "1 Se at 1.71 Å, 1 Ag at 2.01 Å (Se–O–Ag 123°) and 1 Rb at 3.24 Å"}, "lowest_mixture_of_other_formulas": [{"formula": "Rb2Se2O7", "space_group": "C2/c", "share_of_atoms": 0.458, "formation_energy_eV_per_atom": -1.21, "structure_is_from": "the Materials Project"}, {"formula": "Ag2SeO4", "space_group": "Fddd", "share_of_atoms": 0.292, "formation_energy_eV_per_atom": -0.54, "structure_is_from": "the Materials Project"}, {"formula": "O2", "space_group": "C2/m", "share_of_atoms": 0.125, "formation_energy_eV_per_atom": -0.028, "structure_is_from": "the Materials Project"}, {"formula": "SeO2", "space_group": "P4_2/mbc", "share_of_atoms": 0.125, "formation_energy_eV_per_atom": -0.705, "structure_is_from": "the Materials Project"}], "energy_above_that_mixture_meV_per_atom": 36}, "structure": {"cell": {"a": 10.591, "b": 5.315, "c": 7.467, "beta": 116.18}, "sites": [["Rb", "2a", 0, 0, 0], ["Ag", "2d", 0, 0.5, 0.5], ["Se", "4i", 0.1998, 0, 0.6551], ["O", "4i", 0.1771, 0, 0.4271], ["O", "4i", 0.3595, 0, 0.828], ["O", "8j", 0.1178, 0.2472, 0.7057]], "relaxed_in": "r²SCAN", "before_relaxation": {"source": "a calculated one from the Alexandria database", "space_group": "C2/m", "cell": {"a": 11.331, "b": 5.409, "c": 7.738, "beta": 118.3}, "sites": [["Rb", "2a", 0, 0, 0], ["Ag", "2d", 0, 0.5, 0.5], ["Se", "4i", 0.1968, 0, 0.6544], ["O", "4i", 0.17, 0, 0.4274], ["O", "4i", 0.3522, 0, 0.8324], ["O", "8j", 0.1211, 0.2489, 0.7061]]}}, "notes_on_the_results": {"notes": ["Through its 4 O, Ag shares corners with 4 Se. Through its 4 O, Se shares corners with 2 Ag. That count leaves out Rb.", "No moments survive from a start with parallel spins.", "The band gap is indirect, from the zone-boundary point k = (1, 0, −0.5) to a point near k = (0.01, 0.5, −0.47). The least direct gap lies at a point near k = (0.01, 0.5, −0.47). Here k is in the reciprocal axes of the conventional cell."]}, "run_times": {"relaxation_and_ground_state": ["The learned potential PET-MAD, first guess at the structure, which DFT may not use (12 atoms): 12 s on 4 vCPUs (AMD EPYC).", "r²SCAN single point, 2 runs (12 atoms): 22 s (60 k-points, spin-polarised) and 30 s (200 k-points) on 4 vCPUs (Intel Xeon).", "r²SCAN relaxation (12 atoms, 60 k-points, 7 steps): 8 s on 16 vCPUs (Intel Xeon).", "r²SCAN single point with band energies (12 atoms, 60 k-points, bands at 107 k-points): 11 s on 16 vCPUs (Intel Xeon).", "r²SCAN single point with band energies, 2 runs (12 atoms, 60 k-points): 11 s (bands at 15 k-points) and 27 s (bands at 37 k-points) on 4 vCPUs (Intel Xeon).", "Together these used 12 vCPU-minutes."]}}